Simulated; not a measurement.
{"formula": "ThOSe", "space_group": "P4/nmm", "property": "an insulator's quasiparticle gap, as photoemission measures it", "method": {"name": "G₀W₀, starting from the crystal as relaxed in r²SCAN", "program": "dft", "settings": {"start": "HSE06"}, "as_run": ["G₀W₀ from HSE06, by the DFT code, on the structure that r²SCAN relaxed in the DFT code, with the screening's full dependence on frequency and without spin–orbit coupling or phonons. G₀W₀'s gap includes the effect of the self-energy's off-diagonal terms."], "by_quantity": ["band gap, least direct gap: G₀W₀ from HSE06"], "in_general": "One step of many-body perturbation theory corrects a starting functional's band edges for screened exchange and correlation. Excitons, phonons and spin–orbit coupling, which usually lower absorption edges, are left out. Started from r²SCAN it averaged 0.1 eV above 24 simple solids' measured gaps, and started from HSE06 0.3, scattering by 0.2. Those tests extrapolated the basis, where this calculation takes the DFT code's correction for it, and their errors needn't hold where compact d or f levels form a band edge. None of these tests had the self-energy's off-diagonal terms. The DFT code calculates the quasiparticle levels. Our own scripts extrapolate them in k-points, apply the DFT code's correction for the incomplete basis and the effect of its off-diagonal terms, interpolate the corrections onto the crystal's denser bands, and for heavy atoms may estimate spin–orbit coupling from its effect in r²SCAN."}, "caution": "Some of these results are doubtful; see the notes after them.", "values": {"band_gap_by_G₀W₀_from_HSE06_in_eV": 2.18, "least_direct_gap_by_G₀W₀_from_HSE06_in_eV": 2.18, "excess_of_the_least_direct_gap_over_the_band_gap_by_G₀W₀_from_HSE06_in_eV": 0}, "structure": {"origin_choice": 2, "cell": {"a": 4.038, "c": 7.071}, "sites": [["Th", "2c", 0.25, 0.25, 0.1876], ["O", "2a", 0.75, 0.25, 0], ["Se", "2c", 0.25, 0.25, 0.6384]], "relaxed_in": "r²SCAN", "starting_structure": "a measured one from the Crystallography Open Database"}, "notes_on_the_results": {"notes": ["G₀W₀ from HSE06, by the DFT code, on the structure that r²SCAN relaxed in the DFT code, with the screening's full dependence on frequency and without spin–orbit coupling or phonons. G₀W₀'s gap includes the effect of the self-energy's off-diagonal terms.", "Band gap by G₀W₀: 2.18 eV, direct, at Γ.", "In HSE06, G₀W₀'s two edge states lie 1.61 eV apart. With bare exact exchange in place of HSE06's exchange and correlation they would lie 7.8 eV apart, so screening and the bands' mixing together take back 5.6 eV. The quasiparticles' weights Z are 0.81 at the top and 0.82 at the bottom.", "Convergence: 144 k-points, with the screening and the empty bands cut off at 100 eV, give an unconverged 1.99 eV between the two states that form the edges once the basis is corrected, but before the bands mix. Extrapolating the mesh, from 72 and 144 points, changes that by 0.00 eV. The DFT code's own correction for the incomplete basis, taken from two further runs on that finer mesh, one without it and one with it and with the program's own choice of bands and screening cutoff, changes it by +0.19 eV. The self-energy's off-diagonal terms, which let the bands mix, are from one more run on that mesh, with more bands, and change the gap by −0.01 eV. The numerical error is about ±0.25 eV, mostly from the basis. That error's share from the basis isn't measured for this crystal, but is taken as 40% of the correction, and at least 0.25 eV. That of the mixing is taken as 2% of the gap.", "HSE06 can mix the empty f levels of Th with the d levels, which the off-diagonal terms can undo. The weights Z, the gaps between the same states and any remark on the bands' order are for the states before they mix. The compact f levels of Th converge very slowly with the basis in GW, so where they form a band edge, the gap rests on the DFT code's correction for that basis, and may be off by a few tenths of an eV. Spin–orbit coupling narrows r²SCAN's gap by 0.20 eV.", "The self-energy's off-diagonal terms, which G₀W₀ usually leaves out, are included here. They change its band gap by −0.01 eV, and that figure may be off by an amount that isn't measured for this crystal. But for Th their effect is less sure, and may be overstated."], "on_the_method": {"caveats": ["HSE06 can mix the empty f levels of Th with the d levels, which the off-diagonal terms can undo. The weights Z, the gaps between the same states and any remark on the bands' order are for the states before they mix. The compact f levels of Th converge very slowly with the basis in GW, so where they form a band edge, the gap rests on the DFT code's correction for that basis, and may be off by a few tenths of an eV.", "The self-energy's off-diagonal terms, which G₀W₀ usually leaves out, are included here. They change its band gap by −0.01 eV, and that figure may be off by an amount that isn't measured for this crystal. But for Th their effect is less sure, and may be overstated.", "The numerical error is about ±0.25 eV, mostly from the basis. That error's share from the basis isn't measured for this crystal, but is taken as 40% of the correction, and at least 0.25 eV. That of the mixing is taken as 2% of the gap."], "uncertainty_of_the_calculation": {"band gap": "0.25 eV"}}}, "run_times": {"this_calculation": ["G₀W₀@HSE06 quasiparticle energies with their ground state (6 atoms, 72 k-points, 296 bands, 100 eV screening cutoff): 59 s on 4 vCPUs (AMD EPYC).", "G₀W₀@HSE06 quasiparticle energies with their ground state (6 atoms, 144 k-points, 296 bands, 100 eV screening cutoff): 1.9 min on 16 vCPUs (Intel Xeon).", "G₀W₀@HSE06 quasiparticle energies without the basis correction, with their ground state (6 atoms, 144 k-points, 296 bands, 100 eV screening cutoff): 2.5 min on 16 vCPUs (Intel Xeon).", "G₀W₀@HSE06 quasiparticle energies with the basis correction, with their ground state (6 atoms, 144 k-points, 218 bands, 100 eV screening cutoff): 49 s on 16 vCPUs (Intel Xeon).", "G₀W₀@HSE06 quasiparticle energies with the basis correction and off-diagonal terms, with their ground state (6 atoms, 144 k-points, 269 bands, 100 eV screening cutoff): 6.0 min on 16 vCPUs (Intel Xeon).", "r²SCAN single point with band energies (6 atoms, 72 k-points, bands at 21 k-points): 5 s on 4 vCPUs (AMD EPYC).", "r²SCAN+SOC single point with band energies (6 atoms, 72 k-points, with a search for the band edges over many further k-points): 6 s on 16 vCPUs (AMD EPYC).", "Together these used 3.1 vCPU-hours."]}}